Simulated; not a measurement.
{"formula": "YCrTeO6", "space_group": "P-31c", "property": "phonon spectrum", "method": {"name": "harmonic phonons by finite displacements in r²SCAN+U", "program": "The DFT code for the forces and phonopy 4.13 for the interpolation, with our own scripts for the force constants and sums", "known_error": "In our tests of r²SCAN on magnetic insulators, mostly with a U, the highest optical frequency at Γ, without any longitudinal shift, was typically 1% from the measured one and at worst 35% (17 crystals), and the entropy, which lacks the spins' part, up to 22% too low (4)."}, "notes": ["The force constants are from frozen waves at 6 distinct wavevectors, on a superlattice that is at least 10 Å across. One 10.5 Å across wasn't run, since it might have passed our limits on one calculation's memory, time or number of runs.", "Its magnetic state has less symmetry than its space group, as has any distortion that comes with it, which can split modes, and where it makes two kinds of one named point, the softer is listed.", "The LO–TO splitting is from Born charges and ε∞ found by perturbation theory with PBEsol+U, on the crystal as relaxed in PBEsol+U, with a U of 2.8 eV on Cr, so the longitudinal modes and the highest frequency are less sure than the rest.", "The sums over the modes are given whether or not the crystal survives to each temperature, and leave out anharmonicity, thermal expansion and the spins' part.", "An instability between the calculated wavevectors could be missed, as could a weak one to a uniform strain.", "The Debye temperature is that of a Debye spectrum with the same mean frequency, and can lie far from the usual one, which rests on the sound waves.", "The dispersion's lines are in the reciprocal axes of the conventional cell, and run from Γ up to the wave that doubles the primitive cell. A point with * is interpolated, which is least sure for the lowest branches, and can make a real mode imaginary. At ζ = 0 the longitudinal modes have their shift for that direction. The moments make some equivalent directions unlike. Each line is only one of those, and its indices don't say which.", "The values leave out spin–orbit coupling.", "The remaining notes are on the crystal's structure and ground state.", "In our tests on oxides, the gap in r²SCAN with a U missed measured ones by 0.5 eV on average, and was about as often too wide as too narrow.", "r²SCAN+U can choose the wrong magnetic order, or give one to a crystal that really has none."], "caution": "The crystal's structure or ground state is in some doubt; see the notes after the results.", "structure": {"cell": {"a": 5.121, "c": 9.728}, "sites": [["Y", "2b", 0, 0, 0], ["Cr", "2c", "1/3", "2/3", 0.25], ["Te", "2d", "2/3", "1/3", 0.25], ["O", "12i", 0.009, 0.3655, 0.6403]], "relaxed_in": "r²SCAN+U (U = 1 eV on Cr)", "starting_structure": "a calculated one from the Materials Project"}, "values": {"has_imaginary_modes": false, "highest_frequency_cm-1": 744, "optical_frequencies_at_gamma_cm-1": [107, 107, 143, 143, 145, 173, 175, 175, 214, 218, 226, 226, 236, 264, 264, 299, 323, 335, 335, 350, 351, 352, 378, 378, 382, 384, 384, 473, 474, 486, 486, 503, 503, 509, 510, 529, 548, 583, 583, 587, 594, 604, 604, 611, 665, 665, 677, 677, 716, 718, 743], "frequencies_at_zone_boundary_cm-1": {"A": [66, 66, 66, 66, 97, 97, 164, 164, 164, 164, 213, 213, 236, 236, 244, 244, 244, 244, 315, 315, 344, 344, 344, 344, 371, 371, 381, 381, 382, 382, 478, 478, 479, 479, 507, 507, 508, 508, 551, 551, 591, 591, 593, 593, 593, 593, 672, 672, 672, 672, 717, 717, 743, 743], "M": [69, 101, 102, 125, 139, 148, 148, 152, 164, 171, 174, 203, 203, 223, 257, 259, 265, 270, 300, 307, 311, 313, 319, 331, 332, 335, 385, 388, 392, 404, 490, 494, 498, 499, 503, 511, 520, 523, 530, 533, 597, 604, 619, 620, 625, 629, 638, 639, 664, 664, 707, 707, 719, 725], "L": [102, 102, 107, 107, 133, 133, 149, 149, 168, 168, 189, 189, 212, 212, 254, 254, 275, 275, 307, 307, 310, 310, 322, 322, 335, 335, 387, 387, 399, 399, 493, 493, 497, 497, 508, 508, 523, 523, 530, 530, 601, 601, 616, 616, 629, 629, 633, 633, 669, 669, 706, 706, 721, 721]}, "dispersion_cm-1": {"(ζ, 0, 0)": {"ζ = 0": [0, 0, 0, 107, 107, 143, 144, 145, 173, 175, 200, 214, 218, 226, 229, 236, 264, 264, 299, 323, 335, 350, 351, 352, 353, 378, 378, 382, 384, 384, 474, 486, 486, 495, 503, 509, 510, 529, 548, 564, 583, 587, 594, 604, 604, 611, 625, 665, 677, 677, 716, 718, 722, 743], "ζ = 1/4*": [62, 80, 94, 118, 127, 134, 152, 153, 165, 172, 182, 200, 208, 216, 238, 242, 264, 265, 297, 319, 326, 335, 342, 344, 347, 354, 382, 384, 388, 395, 482, 491, 492, 498, 503, 507, 517, 523, 537, 549, 596, 598, 609, 610, 613, 615, 630, 654, 671, 673, 711, 713, 724, 729], "ζ = 1/2": [69, 101, 102, 125, 139, 148, 148, 152, 164, 171, 174, 203, 203, 223, 257, 259, 265, 270, 300, 307, 311, 313, 319, 331, 332, 335, 385, 388, 392, 404, 490, 494, 498, 499, 503, 511, 520, 523, 530, 533, 597, 604, 619, 620, 625, 629, 638, 639, 664, 664, 707, 707, 719, 725]}, "(ζ, ζ, 0)": {"ζ = 0": [0, 0, 0, 107, 107, 143, 144, 145, 173, 175, 200, 214, 218, 226, 229, 236, 264, 264, 299, 323, 335, 350, 351, 352, 353, 378, 378, 382, 384, 384, 474, 486, 486, 495, 503, 509, 510, 529, 548, 564, 583, 587, 594, 604, 604, 611, 625, 665, 677, 677, 716, 718, 722, 743], "ζ = 1/3*": [111, 111, 130, 130, 137, 140, 140, 151, 163, 163, 171, 179, 226, 229, 229, 238, 276, 276, 290, 290, 321, 321, 342, 344, 344, 349, 362, 362, 394, 405, 490, 491, 491, 492, 512, 512, 513, 522, 533, 533, 611, 615, 615, 620, 620, 627, 632, 632, 669, 669, 707, 707, 719, 721], "ζ = 1/2": [69, 101, 102, 125, 139, 148, 148, 152, 164, 171, 174, 203, 203, 223, 257, 259, 265, 270, 300, 307, 311, 313, 319, 331, 332, 335, 385, 388, 392, 404, 490, 494, 498, 499, 503, 511, 520, 523, 530, 533, 597, 604, 619, 620, 625, 629, 638, 639, 664, 664, 707, 707, 719, 725]}, "(0, 0, ζ)": {"ζ = 0": [0, 0, 0, 107, 107, 143, 143, 145, 175, 175, 208, 214, 226, 226, 226, 236, 264, 264, 323, 323, 335, 335, 350, 351, 352, 378, 378, 382, 384, 384, 473, 474, 486, 486, 503, 503, 509, 510, 548, 553, 583, 583, 587, 594, 604, 604, 665, 665, 677, 677, 716, 718, 733, 743], "ζ = 1/4*": [34, 34, 51, 93, 93, 131, 152, 152, 172, 172, 211, 213, 228, 231, 231, 239, 258, 258, 318, 320, 338, 338, 349, 350, 359, 379, 379, 379, 383, 384, 475, 475, 483, 483, 504, 505, 509, 509, 549, 553, 586, 586, 588, 593, 600, 601, 667, 667, 675, 676, 717, 718, 737, 744], "ζ = 1/2": [66, 66, 66, 66, 97, 97, 164, 164, 164, 164, 213, 213, 236, 236, 244, 244, 244, 244, 315, 315, 344, 344, 344, 344, 371, 371, 381, 381, 382, 382, 478, 478, 479, 479, 507, 507, 508, 508, 551, 551, 591, 591, 593, 593, 593, 593, 672, 672, 672, 672, 717, 717, 743, 743]}}, "density_of_states": {"bin_width_cm-1": 40, "percent_of_modes": [0, 1, 5, 8, 7, 5, 6, 6, 9, 7, 1, 0, 12, 6, 3, 10, 6, 5, 3]}, "mean_frequency_cm-1": 399, "mean_frequency_by_element_cm-1": {"Y": 170, "Cr": 332, "Te": 262, "O": 471}, "debye_temperature_of_the_mean_frequency_K": 765, "widest_gap_cm-1": 64, "branch_groups": [{"branches": 30, "range_cm-1": [0, 409], "kinetic_energy_percent": {"O": 48, "Y": 20, "Te": 17, "Cr": 15}}, {"branches": 10, "range_cm-1": [473, 564], "kinetic_energy_percent": {"O": 87, "Cr": 11}}, {"branches": 10, "range_cm-1": [583, 677], "kinetic_energy_percent": {"O": 93}}, {"branches": 4, "range_cm-1": [691, 744], "kinetic_energy_percent": {"O": 93}}], "zero_point_energy_meV_per_atom": 74.2, "vibrational_free_energy_meV_per_atom": {"50 K": 74, "100 K": 73, "200 K": 66, "298 K": 52, "600 K": -24, "1000 K": -180}, "vibrational_entropy_J_per_K_mol_atoms": {"50 K": 0.8, "100 K": 3.5, "200 K": 10.2, "298 K": 16.6, "600 K": 31.1, "1000 K": 43.2}, "isochoric_heat_capacity_J_per_K_mol_atoms": {"50 K": 2.0, "100 K": 6.3, "200 K": 13.6, "298 K": 18.1, "600 K": 22.8, "1000 K": 24.1}, "isochoric_specific_heat_at_298_K_J_per_g_K": 0.446, "mean_on_site_force_constant_N_per_m": {"Y": 181, "Cr": 402, "Te": 754, "O": 238}, "rms_displacement_along_one_axis_at_298_K_Å": {"Y": 0.067, "Cr": 0.059, "Te": 0.054, "O": 0.075}, "rms_displacement_along_one_axis_at_0_K_Å": {"Y": 0.036, "Cr": 0.036, "Te": 0.028, "O": 0.053}, "rms_displacement_by_axis_at_298_K_Å": {"Y": {"c": 0.06, "perpendicular to c": 0.07}, "Cr": {"c": 0.067, "perpendicular to c": 0.054}, "Te": {"c": 0.059, "perpendicular to c": 0.051}, "O": {"c": 0.079, "perpendicular to c": 0.074}}}, "ground_state": {"method": "r²SCAN+U", "program": "dft", "energy_above_hull_meV_per_atom": 0, "magnetic_order": "antiferromagnetic"}, "notes_on_the_results": {"notes": ["The optical frequencies at Γ are without the shift of the longitudinal modes, which takes none above the highest.", "The zone's boundary is listed only where a wave doubles the cell. The softest mode there has 37% of its kinetic energy on Te, 26% on O, 22% on Y and 15% on Cr, and moves the atoms mostly perpendicular to c.", "The forces are those of its calculated antiferromagnetic order at 0 K.", "The remaining notes are on the crystal's structure and ground state.", "Learned potentials relaxed some other structures of this formula and put them higher, and DFT didn't calculate them, so one may still be lower."]}, "run_times": {"this_property": ["r²SCAN+U single point, 134 runs (spin-polarised): from 28 s (36 atoms, 32 k-points) to 2.4 min (72 atoms, 16 k-points) on 16 vCPUs (AMD EPYC), summing to 2.4 h.", "PBEsol+U single point (36 atoms, 24 k-points, spin-polarised): 25 s on 4 vCPUs (AMD EPYC).", "PBEsol+U single point (36 atoms, 90 k-points, spin-polarised): 29 s on 16 vCPUs (AMD EPYC).", "PBEsol+U relaxation (36 atoms, 24 k-points, spin-polarised, 5 steps): 14 s on 16 vCPUs (Intel Xeon).", "PBEsol+U single point with band energies, 3 runs (36 atoms, 90 k-points, spin-polarised): from 24 s (bands at 16 k-points) to 44 s (bands at 47 k-points) on 16 vCPUs (AMD EPYC), summing to 97 s.", "PBEsol+U DFPT permittivity and Born charges with their ground state (36 atoms, 45 k-points, 96-point k-mesh for the field's response in a reduced basis, spin-polarised): 10 min on 16 vCPUs (AMD EPYC).", "phonopy, phonon spectrum and thermal properties from given force constants (18 atoms): 15 s on 4 vCPUs (Intel Xeon).", "phonopy, phonon density of states from given force constants (18 atoms): 7 s on 4 vCPUs (Intel Xeon).", "phonopy, phonon dispersion from given force constants (18 atoms): 2 s on 4 vCPUs (Intel Xeon).", "Together these used 42 vCPU-hours."]}}